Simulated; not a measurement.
{"formula": "La2ScIn", "space_group": "I4/mmm", "property": "orbital make-up of the electronic states", "method": {"name": "r²SCAN, with Löwdin's projections of the states", "program": "our DFT code", "known_error": "In our tests on 61 crystals, our DFT code and VASP agreed within 0.05 eV on a centre and 1 point on a share nine times in ten, but another choice of orbitals often changes a share by 10 to 60% of itself, and typically moves a centre by 0.1 eV, or by 0.3 for an early metal's d and 0.7 for a metal's p."}, "notes": ["Our DFT code projects the states on free atoms' orbitals, made orthogonal by Löwdin's method, and our own script averages over energy, so counts and shares are approximate.", "A shell's centre is the mean energy of the middle 80% of its filled states, over all its element's atoms, and its marks are the means around their 10% and 90% points. Its count includes its share of the bonds, so a formally empty shell has one too.", "Energies are from the Fermi level, and states are counted down to −12 eV, or −17 for La 5d, Sc 3d, In 5s and In 5p. A shell may have gaps between its marks, so its centre is a mean and needn't be a level. Weight in a distant band can pull a mark far out, and the centre too.", "Densities of states are of both spins, and are converged to about 5%, except beside narrow peaks and in dips. Those at the Fermi level are averaged over about 0.1 eV, so beside a steep edge they take in its tail.", "The rest of the states lies in shells that aren't named, such as most elements' outer s, or in no orbital, as between the atoms. Most metals' empty p shells aren't projected on, so their neighbours' counts and shares take in part of that weight.", "The d shells of La and Sc are wide enough to take in part of the neighbours' states, so their weight in the filled states and at the Fermi level can be too high.", "The f shell of La is empty in the free atom, so its count is mixed in from other states, and its weight in the filled states and at the Fermi level depends much on the projection.", "These states are calculated without spin–orbit coupling, which would split In 5p."], "values": {"filled_shells": {"La 5d": {"electrons_per_atom": 2.5, "centre_eV": -1.22, "lower_mark_eV": -3.7, "upper_mark_eV": -0.2}, "La 4f": {"electrons_per_atom": 0.1, "centre_eV": -0.75, "lower_mark_eV": -2.0, "upper_mark_eV": -0.1}, "Sc 3d": {"electrons_per_atom": 1.5, "centre_eV": -0.88, "lower_mark_eV": -2.8, "upper_mark_eV": -0.2}, "In 5s": {"electrons_per_atom": 1.2, "centre_eV": -5.42, "lower_mark_eV": -5.9, "upper_mark_eV": -4.5}, "In 5p": {"electrons_per_atom": 2.3, "centre_eV": -1.51, "lower_mark_eV": -2.7, "upper_mark_eV": -0.7}}, "states_at_the_fermi_level_per_eV_per_atom": 0.98, "mean_states_per_eV_per_atom_in_ranges_from_the_fermi_level": {"−1.5 to 0 eV": 1.14, "−0.3 to 0 eV": 1.14, "0 to 0.3 eV": 0.89, "0 to 1.5 eV": 1.49}, "shares_at_the_fermi_level_percent": {"La 5d": 56, "Sc 3d": 20, "In 5p": 6, "La 4f": 6, "the rest": 12}, "states_at_the_fermi_level_per_eV_per_atom_of_its_element": {"La 5d": 1.1, "La 4f": 0.11, "Sc 3d": 0.8, "In 5s": 0.009, "In 5p": 0.23}}, "structure": {"cell": {"a": 4.794, "c": 10.277}, "sites": [["La", "4d", 0, 0.5, 0.25], ["Sc", "2a", 0, 0, 0], ["In", "2b", 0, 0, 0.5]], "relaxed_in": "r²SCAN", "starting_structure": "a calculated one from the Alexandria database"}, "ground_state": {"method": "r²SCAN", "program": "our DFT code", "energy_above_hull_meV_per_atom": 79, "magnetic_order": "none"}, "notes_on_the_results": {"notes": ["Within 1.5 eV of the Fermi level the density of states, per eV and atom and averaged over about 0.1 eV, is highest (2.15) at +1.05 eV. Within 1.5 eV of the Fermi level it is lowest (0.81) at −0.50 eV."]}, "run_times": {"this_property": ["Our DFT code, r²SCAN single point with density of states (4 atoms, 8×8×8 k-mesh, 15×15×15 k-mesh for the density of states): 49 s on 4 vCPUs (Intel Xeon)."]}}